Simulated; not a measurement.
{"formula": "MgGeN2", "space_group": "Pna2_1", "property": "self-trapping of a carrier as a small polaron", "of": {"carrier": "electron"}, "method": {"name": "r²SCAN supercell at one k-point, searched from several distortions in PBEsol, with the carrier's self-interaction avoided by taking its energy from an orbital of the distorted, neutral cell and its forces from a run with a twentieth of it, and corrected for the cell's size", "program": "VASP 6.6.1, with our DFT code for the permittivities, and pydefect 0.10.1 for the correction", "known_error": "In 34 cases in oxides and halides, of which only three were free holes, it agreed with measurement on whether a carrier traps itself."}, "notes": ["A starting distortion around a single atom was calculated for Ge, and for no other element.", "The remaining notes are on the crystal's structure and ground state.", "The gap in r²SCAN is typically 20 to 30% too narrow, by our tests."], "values": {"trapping_energy_eV": 0.0}, "structure": {"cell": {"a": 5.497, "b": 6.606, "c": 5.171}, "sites": [["Mg", "4a", 0.0849, 0.1234, 0], ["Ge", "4a", 0.0736, 0.6258, 0.0078], ["N", "4a", 0.0598, 0.6066, 0.3673], ["N", "4a", 0.1006, 0.1439, 0.406]], "relaxed_in": "r²SCAN", "starting_structure": "a calculated one from the Materials Project"}, "ground_state": {"method": "r²SCAN", "program": "our DFT code", "energy_above_hull_meV_per_atom": 0, "magnetic_order": "none"}, "notes_on_the_results": {"notes": ["The supercell has 64 atoms, and its images lie 10.0 Å apart. In that cell, at one mean-value k-point, away from Γ, VASP relaxed two starting distortions with PBEsol, in which none bound the electron, and then the likeliest that hadn't stayed localised with r²SCAN. In r²SCAN, at that k-point, the undistorted cell's lowest empty orbital is 70% on N, 22% on Ge and 8% on Mg, counting only what lies within spheres about the atoms, which would miss much of it if it is s-like.", "No self-trapped electron was found. Held on and around one Ge (one with 4 N neighbours), it costs 1.1 eV more than a free one in PBEsol. From the likeliest other starting structure it spread too far to count as localised in both functionals, even when the forces that it exerts on the atoms were artificially increased. So the trapping energy is given as 0. A large polaron, wider than the cell, isn't ruled out.", "The remaining notes are on the crystal's structure and ground state.", "An estimate puts this formula's other structure higher. It rests on a stored DFT result in our DFT code's r²SCAN+rVV10, shifted by a fit to the scale of our DFT code's r²SCAN. Only the shift depends on a structure that a learned potential relaxed."]}, "run_times": {"this_property": ["Our DFT code, r²SCAN single point (16 atoms, 54 k-points): 16 s on 4 vCPUs (AMD EPYC).", "Our DFT code, r²SCAN DFPT Γ-point phonons, permittivity and Born charges with their ground state (16 atoms, 54 k-points, 54-point k-mesh for the density and further k-points of its own for the field's response): 37 s on 16 vCPUs (AMD EPYC).", "pydefect, finite-size charge corrections: 3 s on 4 vCPUs (Intel Xeon)."]}}